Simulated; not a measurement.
{"formula": "Sb2Se3", "space_group": "C2/m", "property": "band gap", "method": {"name": "HSE06, without phonons or spin–orbit coupling, but for the values that name the coupling", "program": "dft"}, "notes": ["HSE06's band edges were sought on its k-mesh, at points where the ground state's bands lie at or near their edges, and where its own levels pointed to a narrower gap. So a place that symmetry doesn't fix is usually taken from those bands, and is only rough.", "The change that spin–orbit coupling makes to the gap is from HSE06 made self-consistent with it.", "In our tests on 16 gaps under 4 eV, HSE06 with the coupling was 0.2 eV narrower than measured on average, and it can be 1 eV narrower in an ionic crystal.", "Coordinates of k are in the reciprocal axes of the conventional cell."], "caution": "The crystal's structure or ground state is in some doubt; see the notes after the results.", "values": {"band_gap_eV": 0.83, "gap_type": "indirect", "valence_top_at": "near k = (0.19, 0, 0.19)", "conduction_bottom_at": "near k = (0.38, 0, −0.46)", "least_direct_gap_eV": 0.95, "least_direct_gap_at": "near k = (0.36, 0, −0.44)", "band_gap_with_spin_orbit_eV": 0.75, "least_direct_gap_with_spin_orbit_eV": 0.87}, "measured": ["Measured on Sb2Se3 (orthorhombic, Pnma): band gap 1.2 eV (0 K, approximate).", "Measured on Sb2Se3 (phase not stated): band gap 1.2 eV (direct, approximate value).", "Measured on Sb2Se3 (orthorhombic, Pnma): smallest direct gap 1.17 eV (298 K).", "Measured on Sb2Se3 (phase not stated): smallest direct gap 1.17 eV (polycrystal, stoichiometric)."], "structure": {"cell": {"a": 14.096, "b": 4, "c": 9.913, "beta": 96.68}, "sites": [["Sb", "4i", 0.1142, 0, 0.4524], ["Sb", "4i", 0.3044, 0, 0.8632], ["Se", "4i", 0.1245, 0, 0.9616], ["Se", "4i", 0.2761, 0, 0.3452], ["Se", "4i", 0.4689, 0, 0.7088]], "relaxed_in": "r²SCAN+rVV10", "starting_structure": "a guess, made by putting other elements into another crystal's structure, and relaxing or resizing it with learned potentials"}, "ground_state": {"method": "r²SCAN+rVV10", "program": "dft", "energy_above_hull_meV_per_atom": 16, "band_gap_eV": 0.6, "band_gap_with_spin_orbit_eV": 0.53, "magnetic_order": "none"}, "notes_on_the_results": {"notes": ["At their nearest, the two edges' k-points lie 0.25 Å⁻¹ apart.", "The remaining notes are on the crystal's structure and ground state.", "The crystal lies 16 meV per atom above another structure of this formula, a measured one (COD 1537807) in space group Pnma, whose strongest bonds, judged by their lengths, form chains."], "on_the_method": {"known_error": "In our tests on 27 semiconductors to which it gave under 1 eV, HSE06 missed the measured gap by 0.2 eV on average."}}, "run_times": {"this_property": ["HSE06 single point with band energies, 2 runs (10 atoms): 15 s (15 k-points, bands at 3 k-points) and 35 s (60 k-points, bands at 7 k-points) on 16 vCPUs (AMD EPYC).", "HSE06+SOC single point with band energies (10 atoms, 15 k-points, bands at 3 k-points): 2.1 min on 16 vCPUs (AMD EPYC).", "Together these used 48 vCPU-minutes."]}}